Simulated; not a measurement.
{"formula": "SrZrO3", "space_group": "Pnma", "property": "relaxed structure and ground state", "method": {"name": "revPBE", "program": "dft", "in_general": "The crystal is relaxed with density functional theory in a plane-wave PAW code, using revPBE, a GGA functional, with spin. DFT starts from a learned potential's guess (PET-MAD or PET-OMat) where that lies near the starting structure, and from the starting structure too where the guess goes far. A few collinear magnetic orders are tried wherever a moment survives, and the relaxation keeps the starting symmetry unless such an order lowers it. All this is at 0 K, for perfectly ordered crystals, without zero-point energy, spin–orbit coupling, a Hubbard U or long-range dispersion forces."}, "values": {"volume_Å3_per_atom": 14.39, "density_g_per_cm3": 5.23, "formation_energy_eV_per_atom": -3.124, "band_gap_eV": 3.7, "least_direct_gap_eV": 3.72, "magnetic_order": "none"}, "structure": {"cell": {"a": 5.913, "b": 8.308, "c": 5.86}, "sites": [["Sr", "4c", 0.0293, 0.25, 0.4934], ["Zr", "4a", 0, 0, 0], ["O", "4c", 0.4817, 0.25, 0.5731], ["O", "8d", 0.2161, 0.5386, 0.7159]], "relaxed_in": "revPBE", "starting_structure": "a measured one from the Crystallography Open Database", "before_relaxation": {"space_group": "Pnma", "cell": {"a": 5.811, "b": 8.196, "c": 5.791}, "sites": [["Sr", "4c", 0.0242, 0.25, 0.496], ["Zr", "4a", 0, 0, 0], ["O", "4c", 0.488, 0.25, 0.589], ["O", "8d", 0.208, 0.525, 0.7197]]}}, "measured": ["Measured at an unlisted temperature: a = 5.811 Å, b = 8.196 Å and c = 5.791 Å (Cavalcante et al., Solid State Sciences 9, 1020, 2007; COD 1528398). The relaxed volume is 4.4% larger. In the measured cell, the relaxed fractional coordinates put every atom within 0.13 Å of its measured place."], "notes_on_the_results": {"notes": ["Relaxed SrZrO₃: space group Pnma, 20 atoms in the primitive cell, 14.39 Å³ per atom, 5.23 g/cm³", "Neighbours: Sr has 10 O at 2.56 to 3.33 Å [2 more O at 3.48 Å]. Zr has 6 O (4 at 2.12 and 2 at 2.13 Å) [ZrO₆ octahedron]. O1 has 2 Zr at 2.12 Å (156° apart) and 4 Sr (2 at 2.56 to 2.72 and 2 at 3.27 to 3.33 Å). O2 has 2 Zr at 2.12 and 2.13 Å (157° apart) and 3 Sr (1 at 2.59, 1 at 2.83 and 1 at 2.94 Å). The shortest Sr–Zr distance is 3.47 Å.", "Formation energy: −3.124 eV per atom, from fcc Sr (space group Fm-3m, ferromagnetic in revPBE, unlike the real metal), hcp Zr (space group P6_3/mmc) and O₂ molecules.", "Magnetism: no moments survive from a start with parallel spins.", "Band gap (revPBE): 3.70 eV, indirect, from the zone-boundary point k = (0.5, 0, 0.5) to Γ. The least direct gap is 3.72 eV, at Γ. Here k is in the reciprocal axes of the conventional cell."]}, "run_times": {"this_calculation": ["revPBE single point, 2 runs (20 atoms): 13 s (150 k-points) and 26 s (36 k-points, spin-polarised) on 4 vCPUs.", "revPBE relaxation (20 atoms, 36 k-points, 6 steps): 11 s on 4 vCPUs (AMD EPYC).", "revPBE single point with band energies (20 atoms, 36 k-points, bands at 73 k-points): 8 s on 16 vCPUs (AMD EPYC).", "revPBE single point with band energies (20 atoms, 36 k-points, bands at 26 k-points): 9 s on 4 vCPUs (AMD EPYC).", "Together these used 6.1 vCPU-minutes."]}}